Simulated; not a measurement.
{"formula": "Zr3SbN", "space_group": "Cmcm", "property": "electric field gradients and quadrupole couplings", "method": {"name": "r²SCAN", "program": "dft", "known_error": "In our tests on 74 crystals, 83 quadrupole couplings of various elements lay typically 10% from the measured ones, and within 25% four times in five, though small ones can be far off."}, "notes": ["The gradients are for atoms at rest. Vzz is the tensor's principal value of largest size. A coupling is the size of eQVzz/h, for the isotope's tabulated quadrupole moment Q (Stone, IAEA, INDC(NDS)-0833, 2021). A site's number counts its element's sites in the structure's order.", "Spin–orbit coupling is left out, which can move the gradients at and beside Sb. In our tests it moved some heavy elements' by next to nothing, and Bi's in Bi₂Se₃ by over half."], "caution": "Some of these results are doubtful; see the notes after them.", "values": {"sites": {"Zr1": {"Vzz_1e21_V_per_m2": 12.6, "asymmetry": 0.67, "isotope": "91Zr", "quadrupole_coupling_size_MHz": 53.5, "highest_NQR_line_MHz": 14.9}, "Zr2": {"Vzz_1e21_V_per_m2": 2.12, "asymmetry": 0.16, "isotope": "91Zr", "quadrupole_coupling_size_MHz": 9.04, "highest_NQR_line_MHz": 2.7}, "Sb": {"Vzz_1e21_V_per_m2": 4.44, "asymmetry": 0.29, "Vzz_axis": "along b", "isotope": "121Sb", "quadrupole_coupling_size_MHz": 58.3, "highest_NQR_line_MHz": 17.2}, "N": {"Vzz_1e21_V_per_m2": -1.48, "asymmetry": 0.78, "isotope": "14N", "quadrupole_coupling_size_MHz": 0.732, "highest_NQR_line_MHz": 0.691}}}, "structure": {"cell": {"a": 3.566, "b": 11.612, "c": 8.803}, "sites": [["Zr", "4c", 0, 0.0471, 0.25], ["Zr", "8f", 0, 0.3752, 0.0472], ["Sb", "4c", 0, 0.746, 0.25], ["N", "4a", 0, 0, 0]], "relaxed_in": "r²SCAN", "starting_structure": "a calculated one from the Alexandria database"}, "ground_state": {"method": "r²SCAN", "program": "dft", "energy_above_hull_meV_per_atom": 5, "magnetic_order": "none"}, "notes_on_the_results": {"notes": ["By Löwdin's projections, Sb's p orbital along the axis of Vzz holds 1.23 electrons, and the two across it 1.25 each on average. These counts move charge from anions to cations, so they compare only between sites with like neighbours, and to about 0.03 electron. In our tests an imbalance of under 0.2 electron followed the gradient poorly.", "At Zr1, Zr2 and N, a coarser mesh of k-points may change the gradient by up to a quarter, or by 0.04 × 10²¹ V/m² where it is small."]}, "run_times": {"this_property": ["r²SCAN single point with electric field gradients, 2 runs (10 atoms): 12 s (1,080 k-points) and 18 s (2,304 k-points) on 16 vCPUs (AMD EPYC).", "r²SCAN single point (10 atoms, 576 k-points): 31 s on 4 vCPUs (AMD EPYC).", "Together these used 10 vCPU-minutes."]}}